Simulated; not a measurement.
{"material": "amorphous Zr₀.₇Sc₀.₃O₁.₁₃N₀.₄₈ on GaN", "family": "amorphous insulators on GaN and silicon carbide", "design": {"channel": "GaN", "host": "Zr", "guest": "Sc", "share": 0.3, "nitrogen": 0.3}, "what": "one periodic stack of amorphous Zr₀.₇Sc₀.₃O₁.₁₃N₀.₄₈ and GaN(0001), with two interfaces", "formula": "Ga120Sc13Zr30H18N143O54", "method": "Quenched from the melt with the learned potential PET-MAD, and partly relaxed in r²SCAN with the channel's inner planes held. The barriers use this stack's line-up, HSE06 edges for the channel, and dielectric-dependent PBE0 edges for the vibrating glass. The channel is two mirrored halves, whose backs are capped with hydrogen and face each other across a gap.", "check_against_measurements": {"summary": "Barriers for holes were compared with 18 photoemission values from three groups, mostly of simple oxides on GaN. A change of insulator within one group's values was 0.63 eV off, against 1.03 eV for predicting no change, but among the metal oxides alone it was hardly better than predicting no change. Barriers for electrons failed the same check (1.6 eV off, no better than no change), and oxynitrides, the interface's own dipole and the other properties are unchecked.", "properties": {"barrier for holes": {"bar": "missed, with an error in a change of 0.63 eV, where 0.5 was allowed and predicting no change gives 1.03", "least_change_taken_as_resolved": "0.65 eV"}}, "failed": {"barrier for electrons": "an error in a change of 1.63 eV, against a bar of 0.50 and 1.60 for predicting no change"}}, "caveats": ["The hybrid's gaps of these glasses can miss those of real films by about 2 eV either way. Silica's is 9.9 eV against a measured 8.9 (Afanas'ev and Stesmans, 2000), and MgO's barriers on GaN are 2.3 eV for holes and 0.1 for electrons, against a measured 1.2 and 2.8 (Supardan and colleagues, 2019)."], "caution": "Some of these results are doubtful; see the notes after them.", "against_photoemission": "This very pair wasn't compared. In the check's ZrO₂ on GaN, the insulator's conduction edge over the channel's valence edge is 0.32 eV below one group's measured value, and the barrier for holes is 0.75 eV above one group's measured value. Nitrogen moves the valence edge, and this design may miss by another amount.", "quench_ps": 13.8, "barriers_ev": {"electrons": 0.772, "holes": -0.014}, "r2scan_gap_at_one_k_point_ev": 2.071, "largest_force_left_ev_angstrom": 0.133, "structure_from_learned_potential": {"lattice_angstrom": [[9.567, 5.524, 0.0], [-9.567, 5.524, 0.0], [0.0, 0.0, 45.322]], "sites_fractional": [["Ga", 0.0025, 0.4985, 0.6186], ["Ga", 0.1684, 0.8297, 0.6184], ["Ga", 0.0019, 0.9972, 0.6178], ["Ga", 0.1693, 0.3312, 0.6178], ["Ga", 0.3374, 0.6649, 0.6186], ["Ga", 0.336, 0.1648, 0.6187], ["Ga", 0.5063, 0.4987, 0.62], ["Ga", 0.6693, 0.8287, 0.6209], ["Ga", 0.5044, 0.9985, 0.6194], ["Ga", 0.6708, 0.329, 0.6202], ["Ga", 0.8324, 0.6615, 0.6205], ["Ga", 0.8359, 0.163, 0.619], ["N", 0.1697, 0.6648, 0.6046], ["N", 0.3356, 0.9971, 0.6056], ["N", 0.1693, 0.1641, 0.6046], ["N", 0.3377, 0.4978, 0.6049], ["N", 0.5044, 0.8324, 0.6054], ["N", 0.5035, 0.3305, 0.6054], ["N", 0.6694, 0.6647, 0.605], ["N", 0.8343, 0.9952, 0.6054], ["N", 0.6688, 0.1633, 0.6047], ["N", 0.8348, 0.4972, 0.6051], ["N", 0.001, 0.8287, 0.6053], ["N", 0.0022, 0.3316, 0.6053], ["Ga", 0.167, 0.6664, 0.5616], ["Ga", 0.3339, 0.9997, 0.5619], ["Ga", 0.1672, 0.1663, 0.5615], ["Ga", 0.3345, 0.5, 0.5618], ["Ga", 0.5011, 0.8335, 0.5621], ["Ga", 0.5009, 0.3334, 0.5622], ["Ga", 0.667, 0.6666, 0.5621], ["Ga", 0.8327, 0.9989, 0.562], ["Ga", 0.6668, 0.1665, 0.5619], ["Ga", 0.8331, 0.4997, 0.5621], ["Ga", 0.9996, 0.832, 0.5619], ["Ga", 0.0001, 0.3332, 0.5618], ["N", 0.0, 0.5, 0.5476], ["N", 0.1667, 0.8333, 0.5476], ["N", 0.0, 0.0, 0.5476], ["N", 0.1667, 0.3333, 0.5476], ["N", 0.3333, 0.6667, 0.5476], ["N", 0.3333, 0.1667, 0.5476], ["N", 0.5, 0.5, 0.5476], ["N", 0.6667, 0.8333, 0.5476], ["N", 0.5, 0.0, 0.5476], ["N", 0.6667, 0.3333, 0.5476], ["N", 0.8333, 0.6667, 0.5476], ["N", 0.8333, 0.1667, 0.5476], ["Ga", 0.0, 0.5, 0.5045], ["Ga", 0.1667, 0.8333, 0.5045], ["Ga", 0.0, 0.0, 0.5045], ["Ga", 0.1667, 0.3333, 0.5045], ["Ga", 0.3333, 0.6667, 0.5045], ["Ga", 0.3333, 0.1667, 0.5045], ["Ga", 0.5, 0.5, 0.5045], ["Ga", 0.6667, 0.8333, 0.5045], ["Ga", 0.5, 0.0, 0.5045], ["Ga", 0.6667, 0.3333, 0.5045], ["Ga", 0.8333, 0.6667, 0.5045], ["Ga", 0.8333, 0.1667, 0.5045], ["N", 0.1667, 0.6667, 0.4903], ["N", 0.3333, 1.0, 0.4903], ["N", 0.1667, 0.1667, 0.4903], ["N", 0.3333, 0.5, 0.4903], ["N", 0.5, 0.8333, 0.4903], ["N", 0.5, 0.3333, 0.4903], ["N", 0.6667, 0.6667, 0.4903], ["N", 0.8333, 1.0, 0.4903], ["N", 0.6667, 0.1667, 0.4903], ["N", 0.8333, 0.5, 0.4903], ["N", 0.0, 0.8333, 0.4903], ["N", 1.0, 0.3333, 0.4903], ["Ga", 0.1667, 0.6667, 0.4472], ["Ga", 0.3333, 1.0, 0.4472], ["Ga", 0.1667, 0.1667, 0.4472], ["Ga", 0.3333, 0.5, 0.4472], ["Ga", 0.5, 0.8333, 0.4472], ["Ga", 0.5, 0.3333, 0.4472], ["Ga", 0.6667, 0.6667, 0.4472], ["Ga", 0.8333, 1.0, 0.4472], ["Ga", 0.6667, 0.1667, 0.4472], ["Ga", 0.8333, 0.5, 0.4472], ["Ga", 0.0, 0.8333, 0.4472], ["Ga", 1.0, 0.3333, 0.4472], ["N", 0.0, 0.5, 0.433], ["N", 0.1667, 0.8333, 0.433], ["N", 0.0, 0.0, 0.433], ["N", 0.1667, 0.3333, 0.433], ["N", 0.3333, 0.6667, 0.433], ["N", 0.3333, 0.1667, 0.433], ["N", 0.5, 0.5, 0.433], ["N", 0.6667, 0.8333, 0.433], ["N", 0.5, 0.0, 0.433], ["N", 0.6667, 0.3333, 0.433], ["N", 0.8333, 0.6667, 0.433], ["N", 0.8333, 0.1667, 0.433], ["Ga", 0.0, 0.5, 0.3899], ["Ga", 0.1667, 0.8333, 0.3899], ["Ga", 0.0, 0.0, 0.3899], ["Ga", 0.1667, 0.3333, 0.3899], ["Ga", 0.3333, 0.6667, 0.3899], ["Ga", 0.3333, 0.1667, 0.3899], ["Ga", 0.5, 0.5, 0.3899], ["Ga", 0.6667, 0.8333, 0.3899], ["Ga", 0.5, 0.0, 0.3899], ["Ga", 0.6667, 0.3333, 0.3899], ["Ga", 0.8333, 0.6667, 0.3899], ["Ga", 0.8333, 0.1667, 0.3899], ["N", 0.1667, 0.6667, 0.3757], ["N", 0.3333, 1.0, 0.3757], ["N", 0.1667, 0.1667, 0.3757], ["N", 0.3333, 0.5, 0.3757], ["N", 0.5, 0.8333, 0.3757], ["N", 0.5, 0.3333, 0.3757], ["N", 0.6667, 0.6667, 0.3757], ["N", 0.8333, 1.0, 0.3757], ["N", 0.6667, 0.1667, 0.3757], ["N", 0.8333, 0.5, 0.3757], ["N", 0.0, 0.8333, 0.3757], ["N", 1.0, 0.3333, 0.3757], ["H", 0.3333, 1.0, 0.3532], ["H", 0.1667, 0.1667, 0.3532], ["H", 0.3333, 0.5, 0.3532], ["H", 0.5, 0.8333, 0.3532], ["H", 0.6667, 0.6667, 0.3532], ["H", 0.6667, 0.1667, 0.3532], ["H", 0.8333, 0.5, 0.3532], ["H", 0.0, 0.8333, 0.3532], ["H", 1.0, 0.3333, 0.3532], ["Ga", 0.0002, 0.4946, 0.0031], ["Ga", 0.1688, 0.8367, 0.0006], ["Ga", 0.9954, 0.9989, 0.0009], ["Ga", 0.1728, 0.3341, 0.0007], ["Ga", 0.3299, 0.6711, 0.9976], ["Ga", 0.3287, 0.1612, 0.0005], ["Ga", 0.5027, 0.5051, 0.9986], ["Ga", 0.6613, 0.8295, 0.0004], ["Ga", 0.5026, 0.9999, 0.0007], ["Ga", 0.6654, 0.3323, 0.0075], ["Ga", 0.8397, 0.6669, 0.9968], ["Ga", 0.838, 0.1653, 0.9975], ["N", 0.1633, 0.667, 0.0142], ["N", 0.3352, 1.0, 0.0146], ["N", 0.1648, 0.165, 0.0147], ["N", 0.3352, 0.5052, 0.0134], ["N", 0.4968, 0.832, 0.0147], ["N", 0.497, 0.332, 0.0137], ["N", 0.6732, 0.6667, 0.0133], ["N", 0.8285, 0.9987, 0.0141], ["N", 0.6725, 0.1678, 0.0134], ["N", 0.8336, 0.4991, 0.0145], ["N", 0.0004, 0.8331, 0.0137], ["N", 0.002, 0.3285, 0.0143], ["Ga", 0.1678, 0.6676, 0.0574], ["Ga", 0.3334, 0.9998, 0.0576], ["Ga", 0.166, 0.1664, 0.0576], ["Ga", 0.3337, 0.5016, 0.0567], ["Ga", 0.4994, 0.8323, 0.0573], ["Ga", 0.4977, 0.3335, 0.0579], ["Ga", 0.6681, 0.6669, 0.0566], ["Ga", 0.8325, 0.9998, 0.0571], ["Ga", 0.6679, 0.1649, 0.0578], ["Ga", 0.8348, 0.5022, 0.0583], ["Ga", 0.9998, 0.833, 0.057], ["Ga", 0.0001, 0.3315, 0.0575], ["N", 0.0, 0.5, 0.0714], ["N", 0.1667, 0.8333, 0.0714], ["N", 0.0, 0.0, 0.0714], ["N", 0.1667, 0.3333, 0.0714], ["N", 0.3333, 0.6667, 0.0714], ["N", 0.3333, 0.1667, 0.0714], ["N", 0.5, 0.5, 0.0714], ["N", 0.6667, 0.8333, 0.0714], ["N", 0.5, 0.0, 0.0714], ["N", 0.6667, 0.3333, 0.0714], ["N", 0.8333, 0.6667, 0.0714], ["N", 0.8333, 0.1667, 0.0714], ["Ga", 0.0, 0.5, 0.1146], ["Ga", 0.1667, 0.8333, 0.1146], ["Ga", 0.0, 0.0, 0.1146], ["Ga", 0.1667, 0.3333, 0.1146], ["Ga", 0.3333, 0.6667, 0.1146], ["Ga", 0.3333, 0.1667, 0.1146], ["Ga", 0.5, 0.5, 0.1146], ["Ga", 0.6667, 0.8333, 0.1146], ["Ga", 0.5, 0.0, 0.1146], ["Ga", 0.6667, 0.3333, 0.1146], ["Ga", 0.8333, 0.6667, 0.1146], ["Ga", 0.8333, 0.1667, 0.1146], ["N", 0.1667, 0.6667, 0.1287], ["N", 0.3333, 1.0, 0.1287], ["N", 0.1667, 0.1667, 0.1287], ["N", 0.3333, 0.5, 0.1287], ["N", 0.5, 0.8333, 0.1287], ["N", 0.5, 0.3333, 0.1287], ["N", 0.6667, 0.6667, 0.1287], ["N", 0.8333, 1.0, 0.1287], ["N", 0.6667, 0.1667, 0.1287], ["N", 0.8333, 0.5, 0.1287], ["N", 0.0, 0.8333, 0.1287], ["N", 1.0, 0.3333, 0.1287], ["Ga", 0.1667, 0.6667, 0.1719], ["Ga", 0.3333, 1.0, 0.1719], ["Ga", 0.1667, 0.1667, 0.1719], ["Ga", 0.3333, 0.5, 0.1719], ["Ga", 0.5, 0.8333, 0.1719], ["Ga", 0.5, 0.3333, 0.1719], ["Ga", 0.6667, 0.6667, 0.1719], ["Ga", 0.8333, 1.0, 0.1719], ["Ga", 0.6667, 0.1667, 0.1719], ["Ga", 0.8333, 0.5, 0.1719], ["Ga", 0.0, 0.8333, 0.1719], ["Ga", 1.0, 0.3333, 0.1719], ["N", 0.0, 0.5, 0.186], ["N", 0.1667, 0.8333, 0.186], ["N", 0.0, 0.0, 0.186], ["N", 0.1667, 0.3333, 0.186], ["N", 0.3333, 0.6667, 0.186], ["N", 0.3333, 0.1667, 0.186], ["N", 0.5, 0.5, 0.186], ["N", 0.6667, 0.8333, 0.186], ["N", 0.5, 0.0, 0.186], ["N", 0.6667, 0.3333, 0.186], ["N", 0.8333, 0.6667, 0.186], ["N", 0.8333, 0.1667, 0.186], ["Ga", 0.0, 0.5, 0.2292], ["Ga", 0.1667, 0.8333, 0.2292], ["Ga", 0.0, 0.0, 0.2292], ["Ga", 0.1667, 0.3333, 0.2292], ["Ga", 0.3333, 0.6667, 0.2292], ["Ga", 0.3333, 0.1667, 0.2292], ["Ga", 0.5, 0.5, 0.2292], ["Ga", 0.6667, 0.8333, 0.2292], ["Ga", 0.5, 0.0, 0.2292], ["Ga", 0.6667, 0.3333, 0.2292], ["Ga", 0.8333, 0.6667, 0.2292], ["Ga", 0.8333, 0.1667, 0.2292], ["N", 0.1667, 0.6667, 0.2433], ["N", 0.3333, 1.0, 0.2433], ["N", 0.1667, 0.1667, 0.2433], ["N", 0.3333, 0.5, 0.2433], ["N", 0.5, 0.8333, 0.2433], ["N", 0.5, 0.3333, 0.2433], ["N", 0.6667, 0.6667, 0.2433], ["N", 0.8333, 1.0, 0.2433], ["N", 0.6667, 0.1667, 0.2433], ["N", 0.8333, 0.5, 0.2433], ["N", 0.0, 0.8333, 0.2433], ["N", 1.0, 0.3333, 0.2433], ["H", 0.3333, 1.0, 0.2658], ["H", 0.1667, 0.1667, 0.2658], ["H", 0.3333, 0.5, 0.2658], ["H", 0.5, 0.8333, 0.2658], ["H", 0.6667, 0.6667, 0.2658], ["H", 0.6667, 0.1667, 0.2658], ["H", 0.8333, 0.5, 0.2658], ["H", 0.0, 0.8333, 0.2658], ["H", 1.0, 0.3333, 0.2658], ["Zr", 0.1223, 0.2278, 0.8052], ["Zr", 0.8303, 0.5663, 0.8126], ["Sc", 0.3213, 0.37, 0.8646], ["O", 0.2842, 0.0305, 0.8341], ["O", 0.9722, 0.9853, 0.9605], ["Sc", 0.1359, 0.5318, 0.8071], ["Zr", 0.9438, 0.7736, 0.8752], ["O", 0.3345, 0.455, 0.9058], ["Sc", 0.6721, 0.667, 0.6895], ["N", 0.7281, 0.9824, 0.8924], ["O", 0.1236, 0.5436, 0.7602], ["O", 0.1369, 0.379, 0.8414], ["O", 0.9959, 0.8273, 0.7684], ["O", 0.4602, 0.5074, 0.7607], ["Zr", 0.1573, 0.9142, 0.8006], ["O", 0.0077, 0.4765, 0.962], ["O", 0.3318, 0.8357, 0.7102], ["N", 0.3332, 0.662, 0.6605], ["O", 0.1692, 0.7457, 0.7889], ["O", 0.4872, 0.6573, 0.7098], ["O", 0.6384, 0.8234, 0.9601], ["Zr", 0.9925, 0.8314, 0.6837], ["O", 0.6507, 0.425, 0.8314], ["O", 0.4621, 0.8196, 0.7628], ["O", 0.8272, 0.1522, 0.6591], ["O", 0.7071, 0.6609, 0.8032], ["O", 0.5058, 0.9974, 0.6615], ["O", 0.8491, 0.1607, 0.8439], ["O", 0.6287, 0.9896, 0.714], ["Zr", 0.1783, 0.6561, 0.6847], ["O", 0.6788, 0.1572, 0.7646], ["Zr", 0.1452, 0.1659, 0.6884], ["Zr", 0.7795, 0.1303, 0.7992], ["N", 0.8335, 0.6643, 0.6627], ["Zr", 0.7023, 0.1646, 0.6868], ["N", 0.8497, 0.5096, 0.7714], ["Zr", 0.3762, 0.8838, 0.9343], ["Zr", 0.0258, 0.3395, 0.7392], ["O", 0.1747, 0.8485, 0.9575], ["Sc", 0.8496, 0.8575, 0.8133], ["O", 0.157, 0.9984, 0.7092], ["Zr", 0.925, 0.0488, 0.8731], ["N", 0.9564, 0.9254, 0.903], ["O", 0.3388, 0.1584, 0.6607], ["Sc", 0.6851, 0.347, 0.7469], ["N", 0.9804, 0.7758, 0.8293], ["Sc", 0.7953, 0.9378, 0.934], ["N", 0.5037, 0.5059, 0.9575], ["N", 0.8705, 0.643, 0.9555], ["N", 0.0151, 0.1622, 0.7215], ["Sc", 0.6862, 0.5722, 0.9317], ["O", 0.621, 0.1625, 0.8262], ["O", 0.1707, 0.8294, 0.6613], ["Sc", 0.4538, 0.646, 0.9346], ["Sc", 0.5113, 0.8297, 0.6853], ["Sc", 0.3531, 0.6072, 0.752], ["N", 0.1638, 0.8249, 0.898], ["Zr", 0.5865, 0.7642, 0.872], ["O", 0.1834, 0.4978, 0.7109], ["Zr", 0.9638, 0.3652, 0.8659], ["O", 0.0035, 0.2371, 0.8959], ["O", 0.0103, 0.6665, 0.7093], ["N", 0.5018, 0.1554, 0.7139], ["O", 0.0206, 0.9987, 0.659], ["N", 0.4194, 0.7612, 0.8984], ["Sc", 0.1198, 0.9922, 0.9347], ["Zr", 0.406, 0.8164, 0.807], ["Zr", 0.649, 0.3801, 0.876], ["O", 0.2971, 0.1474, 0.9602], ["O", 0.9666, 0.2991, 0.7893], ["Zr", 0.6357, 0.0642, 0.8663], ["O", 0.2448, 0.705, 0.8382], ["Zr", 0.4715, 0.2095, 0.8136], ["O", 0.1893, 0.3451, 0.7648], ["O", 0.8454, 0.3339, 0.7162], ["N", 0.0569, 0.5091, 0.9021], ["Zr", 0.4985, 0.0073, 0.745], ["O", 0.4845, 0.5622, 0.8532], ["N", 0.3539, 0.6099, 0.7993], ["O", 0.1837, 0.3337, 0.9585], ["O", 0.6563, 0.8093, 0.6621], ["O", 0.4715, 0.0439, 0.893], ["N", 0.5127, 0.4944, 0.6623], ["Zr", 0.0237, 0.66, 0.7541], ["O", 0.3858, 0.9969, 0.7864], ["Zr", 0.3451, 0.4922, 0.6823], ["N", 0.3324, 0.3205, 0.7091], ["Zr", 0.0303, 0.3342, 0.9357], ["O", 0.8667, 0.1712, 0.9558], ["Zr", 0.2261, 0.6842, 0.8809], ["O", 0.8548, 0.8287, 0.7146], ["N", 0.6777, 0.3194, 0.6623], ["Zr", 0.3456, 0.2951, 0.7542], ["O", 0.6446, 0.7081, 0.911], ["O", 0.7946, 0.8284, 0.856], ["N", 0.573, 0.8929, 0.8359], ["O", 0.0113, 0.5192, 0.6598], ["O", 0.5601, 0.3743, 0.9149], ["Sc", 0.3375, 0.9994, 0.6862], ["Zr", 0.3608, 0.3221, 0.934], ["O", 0.955, 0.4908, 0.8341], ["Zr", 0.5105, 0.323, 0.6855], ["N", 0.2377, 0.1582, 0.9021], ["Zr", 0.4868, 0.5299, 0.8061], ["N", 0.5157, 0.2966, 0.7732], ["O", 0.6755, 0.475, 0.7119], ["O", 0.1805, 0.3239, 0.659], ["O", 0.5081, 0.0211, 0.9606], ["N", 0.3213, 0.7034, 0.9563], ["O", 0.7988, 0.581, 0.8886], ["N", 0.86, 0.0084, 0.7821], ["N", 0.333, 0.3196, 0.8153], ["O", 0.1673, 0.0954, 0.7752], ["Sc", 0.8395, 0.4951, 0.6835], ["O", 0.032, 0.0576, 0.8337], ["Zr", 0.3063, 0.0542, 0.8782], ["Zr", 0.0413, 0.6475, 0.9385], ["Zr", 0.9652, 0.9838, 0.7468], ["O", 0.4462, 0.2595, 0.862], ["O", 0.7575, 0.284, 0.8812]]}, "structure_after_r2scan": {"lattice_angstrom": [[9.567, 5.524, 0.0], [-9.567, 5.524, 0.0], [0.0, 0.0, 45.322]], "sites_fractional": [["Ga", 0.0013, 0.5006, 0.6185], ["Ga", 0.1672, 0.8321, 0.6183], ["Ga", 0.0012, 0.9999, 0.6176], ["Ga", 0.1682, 0.3333, 0.6178], ["Ga", 0.3358, 0.6671, 0.6189], ["Ga", 0.3348, 0.167, 0.6185], ["Ga", 0.5048, 0.5009, 0.6202], ["Ga", 0.668, 0.831, 0.6207], ["Ga", 0.5033, 0.0007, 0.6193], ["Ga", 0.6697, 0.331, 0.6202], ["Ga", 0.8315, 0.6645, 0.6205], ["Ga", 0.8343, 0.1648, 0.6191], ["N", 0.1685, 0.6671, 0.6046], ["N", 0.3348, 0.9992, 0.6055], ["N", 0.1685, 0.1664, 0.6045], ["N", 0.3364, 0.5, 0.6049], ["N", 0.5032, 0.8344, 0.6053], ["N", 0.5025, 0.3326, 0.6053], ["N", 0.6683, 0.6671, 0.605], ["N", 0.8334, 0.9974, 0.6053], ["N", 0.668, 0.1652, 0.6046], ["N", 0.8341, 0.4997, 0.6051], ["N", 0.0005, 0.8315, 0.6051], ["N", 0.001, 0.3334, 0.6052], ["Ga", 0.167, 0.6666, 0.5617], ["Ga", 0.3339, 0.9999, 0.562], ["Ga", 0.1672, 0.1667, 0.5615], ["Ga", 0.3345, 0.5003, 0.562], ["Ga", 0.501, 0.8337, 0.5622], ["Ga", 0.5009, 0.3338, 0.5623], ["Ga", 0.667, 0.6669, 0.5623], ["Ga", 0.8325, 0.9991, 0.5621], ["Ga", 0.6667, 0.1667, 0.562], ["Ga", 0.833, 0.5, 0.5622], ["Ga", 0.9995, 0.8323, 0.562], ["Ga", 0.9999, 0.3333, 0.5619], ["N", 0.0, 0.5, 0.5476], ["N", 0.1667, 0.8333, 0.5476], ["N", 0.0, 0.0, 0.5476], ["N", 0.1667, 0.3333, 0.5476], ["N", 0.3333, 0.6667, 0.5476], ["N", 0.3333, 0.1667, 0.5476], ["N", 0.5, 0.5, 0.5476], ["N", 0.6667, 0.8333, 0.5476], ["N", 0.5, 0.0, 0.5476], ["N", 0.6667, 0.3333, 0.5476], ["N", 0.8333, 0.6667, 0.5476], ["N", 0.8333, 0.1667, 0.5476], ["Ga", 0.0, 0.5, 0.5045], ["Ga", 0.1667, 0.8333, 0.5045], ["Ga", 0.0, 0.0, 0.5045], ["Ga", 0.1667, 0.3333, 0.5045], ["Ga", 0.3333, 0.6667, 0.5045], ["Ga", 0.3333, 0.1667, 0.5045], ["Ga", 0.5, 0.5, 0.5045], ["Ga", 0.6667, 0.8333, 0.5045], ["Ga", 0.5, 0.0, 0.5045], ["Ga", 0.6667, 0.3333, 0.5045], ["Ga", 0.8333, 0.6667, 0.5045], ["Ga", 0.8333, 0.1667, 0.5045], ["N", 0.1667, 0.6667, 0.4903], ["N", 0.3333, 1.0, 0.4903], ["N", 0.1667, 0.1667, 0.4903], ["N", 0.3333, 0.5, 0.4903], ["N", 0.5, 0.8333, 0.4903], ["N", 0.5, 0.3333, 0.4903], ["N", 0.6667, 0.6667, 0.4903], ["N", 0.8333, 1.0, 0.4903], ["N", 0.6667, 0.1667, 0.4903], ["N", 0.8333, 0.5, 0.4903], ["N", 0.0, 0.8333, 0.4903], ["N", 1.0, 0.3333, 0.4903], ["Ga", 0.1667, 0.6667, 0.4472], ["Ga", 0.3333, 1.0, 0.4472], ["Ga", 0.1667, 0.1667, 0.4472], ["Ga", 0.3333, 0.5, 0.4472], ["Ga", 0.5, 0.8333, 0.4472], ["Ga", 0.5, 0.3333, 0.4472], ["Ga", 0.6667, 0.6667, 0.4472], ["Ga", 0.8333, 1.0, 0.4472], ["Ga", 0.6667, 0.1667, 0.4472], ["Ga", 0.8333, 0.5, 0.4472], ["Ga", 0.0, 0.8333, 0.4472], ["Ga", 1.0, 0.3333, 0.4472], ["N", 0.0, 0.5, 0.433], ["N", 0.1667, 0.8333, 0.433], ["N", 0.0, 0.0, 0.433], ["N", 0.1667, 0.3333, 0.433], ["N", 0.3333, 0.6667, 0.433], ["N", 0.3333, 0.1667, 0.433], ["N", 0.5, 0.5, 0.433], ["N", 0.6667, 0.8333, 0.433], ["N", 0.5, 0.0, 0.433], ["N", 0.6667, 0.3333, 0.433], ["N", 0.8333, 0.6667, 0.433], ["N", 0.8333, 0.1667, 0.433], ["Ga", 0.0, 0.5, 0.3899], ["Ga", 0.1667, 0.8333, 0.3899], ["Ga", 0.0, 0.0, 0.3899], ["Ga", 0.1667, 0.3333, 0.3899], ["Ga", 0.3333, 0.6667, 0.3899], ["Ga", 0.3333, 0.1667, 0.3899], ["Ga", 0.5, 0.5, 0.3899], ["Ga", 0.6667, 0.8333, 0.3899], ["Ga", 0.5, 0.0, 0.3899], ["Ga", 0.6667, 0.3333, 0.3899], ["Ga", 0.8333, 0.6667, 0.3899], ["Ga", 0.8333, 0.1667, 0.3899], ["N", 0.1667, 0.6667, 0.3757], ["N", 0.3333, 1.0, 0.3757], ["N", 0.1667, 0.1667, 0.3757], ["N", 0.3333, 0.5, 0.3757], ["N", 0.5, 0.8333, 0.3757], ["N", 0.5, 0.3333, 0.3757], ["N", 0.6667, 0.6667, 0.3757], ["N", 0.8333, 1.0, 0.3757], ["N", 0.6667, 0.1667, 0.3757], ["N", 0.8333, 0.5, 0.3757], ["N", 0.0, 0.8333, 0.3757], ["N", 1.0, 0.3333, 0.3757], ["H", 0.3333, 1.0, 0.3532], ["H", 0.1667, 0.1667, 0.3532], ["H", 0.3333, 0.5, 0.3532], ["H", 0.5, 0.8333, 0.3532], ["H", 0.6667, 0.6667, 0.3532], ["H", 0.6667, 0.1667, 0.3532], ["H", 0.8333, 0.5, 0.3532], ["H", 0.0, 0.8333, 0.3532], ["H", 1.0, 0.3333, 0.3532], ["Ga", 0.9993, 0.4969, 0.0028], ["Ga", 0.1665, 0.8374, 0.0002], ["Ga", 0.9938, 0.9999, 0.0004], ["Ga", 0.171, 0.3354, 0.0003], ["Ga", 0.3293, 0.6737, 0.9975], ["Ga", 0.3269, 0.1623, 0.9997], ["Ga", 0.5006, 0.5069, 0.9981], ["Ga", 0.6606, 0.8316, 0.0001], ["Ga", 0.5013, 0.0014, 0.9999], ["Ga", 0.6645, 0.3334, 0.007], ["Ga", 0.8367, 0.6678, 0.9965], ["Ga", 0.8373, 0.1676, 0.9973], ["N", 0.1623, 0.6688, 0.0143], ["N", 0.3337, 0.0011, 0.0142], ["N", 0.1633, 0.1661, 0.0145], ["N", 0.3333, 0.5064, 0.0135], ["N", 0.4967, 0.8345, 0.0147], ["N", 0.4958, 0.3329, 0.0134], ["N", 0.6712, 0.6682, 0.0134], ["N", 0.8279, 0.0007, 0.014], ["N", 0.6712, 0.1687, 0.0134], ["N", 0.8325, 0.5002, 0.0145], ["N", 0.9988, 0.8343, 0.0136], ["N", 0.0012, 0.3308, 0.0142], ["Ga", 0.1677, 0.6679, 0.0572], ["Ga", 0.3332, 0.9998, 0.0572], ["Ga", 0.1657, 0.1665, 0.0572], ["Ga", 0.3335, 0.5017, 0.0565], ["Ga", 0.4992, 0.8326, 0.0571], ["Ga", 0.4974, 0.3335, 0.0575], ["Ga", 0.668, 0.6671, 0.0564], ["Ga", 0.8323, 0.9999, 0.0568], ["Ga", 0.6678, 0.1649, 0.0575], ["Ga", 0.8347, 0.5023, 0.058], ["Ga", 0.9996, 0.8331, 0.0567], ["Ga", 0.0002, 0.3318, 0.0572], ["N", 0.0, 0.5, 0.0714], ["N", 0.1667, 0.8333, 0.0714], ["N", 0.0, 0.0, 0.0714], ["N", 0.1667, 0.3333, 0.0714], ["N", 0.3333, 0.6667, 0.0714], ["N", 0.3333, 0.1667, 0.0714], ["N", 0.5, 0.5, 0.0714], ["N", 0.6667, 0.8333, 0.0714], ["N", 0.5, 0.0, 0.0714], ["N", 0.6667, 0.3333, 0.0714], ["N", 0.8333, 0.6667, 0.0714], ["N", 0.8333, 0.1667, 0.0714], ["Ga", 0.0, 0.5, 0.1146], ["Ga", 0.1667, 0.8333, 0.1146], ["Ga", 0.0, 0.0, 0.1146], ["Ga", 0.1667, 0.3333, 0.1146], ["Ga", 0.3333, 0.6667, 0.1146], ["Ga", 0.3333, 0.1667, 0.1146], ["Ga", 0.5, 0.5, 0.1146], ["Ga", 0.6667, 0.8333, 0.1146], ["Ga", 0.5, 0.0, 0.1146], ["Ga", 0.6667, 0.3333, 0.1146], ["Ga", 0.8333, 0.6667, 0.1146], ["Ga", 0.8333, 0.1667, 0.1146], ["N", 0.1667, 0.6667, 0.1287], ["N", 0.3333, 1.0, 0.1287], ["N", 0.1667, 0.1667, 0.1287], ["N", 0.3333, 0.5, 0.1287], ["N", 0.5, 0.8333, 0.1287], ["N", 0.5, 0.3333, 0.1287], ["N", 0.6667, 0.6667, 0.1287], ["N", 0.8333, 1.0, 0.1287], ["N", 0.6667, 0.1667, 0.1287], ["N", 0.8333, 0.5, 0.1287], ["N", 0.0, 0.8333, 0.1287], ["N", 1.0, 0.3333, 0.1287], ["Ga", 0.1667, 0.6667, 0.1719], ["Ga", 0.3333, 1.0, 0.1719], ["Ga", 0.1667, 0.1667, 0.1719], ["Ga", 0.3333, 0.5, 0.1719], ["Ga", 0.5, 0.8333, 0.1719], ["Ga", 0.5, 0.3333, 0.1719], ["Ga", 0.6667, 0.6667, 0.1719], ["Ga", 0.8333, 1.0, 0.1719], ["Ga", 0.6667, 0.1667, 0.1719], ["Ga", 0.8333, 0.5, 0.1719], ["Ga", 0.0, 0.8333, 0.1719], ["Ga", 1.0, 0.3333, 0.1719], ["N", 0.0, 0.5, 0.186], ["N", 0.1667, 0.8333, 0.186], ["N", 0.0, 0.0, 0.186], ["N", 0.1667, 0.3333, 0.186], ["N", 0.3333, 0.6667, 0.186], ["N", 0.3333, 0.1667, 0.186], ["N", 0.5, 0.5, 0.186], ["N", 0.6667, 0.8333, 0.186], ["N", 0.5, 0.0, 0.186], ["N", 0.6667, 0.3333, 0.186], ["N", 0.8333, 0.6667, 0.186], ["N", 0.8333, 0.1667, 0.186], ["Ga", 0.0, 0.5, 0.2292], ["Ga", 0.1667, 0.8333, 0.2292], ["Ga", 0.0, 0.0, 0.2292], ["Ga", 0.1667, 0.3333, 0.2292], ["Ga", 0.3333, 0.6667, 0.2292], ["Ga", 0.3333, 0.1667, 0.2292], ["Ga", 0.5, 0.5, 0.2292], ["Ga", 0.6667, 0.8333, 0.2292], ["Ga", 0.5, 0.0, 0.2292], ["Ga", 0.6667, 0.3333, 0.2292], ["Ga", 0.8333, 0.6667, 0.2292], ["Ga", 0.8333, 0.1667, 0.2292], ["N", 0.1667, 0.6667, 0.2433], ["N", 0.3333, 1.0, 0.2433], ["N", 0.1667, 0.1667, 0.2433], ["N", 0.3333, 0.5, 0.2433], ["N", 0.5, 0.8333, 0.2433], ["N", 0.5, 0.3333, 0.2433], ["N", 0.6667, 0.6667, 0.2433], ["N", 0.8333, 1.0, 0.2433], ["N", 0.6667, 0.1667, 0.2433], ["N", 0.8333, 0.5, 0.2433], ["N", 0.0, 0.8333, 0.2433], ["N", 1.0, 0.3333, 0.2433], ["H", 0.3333, 1.0, 0.2658], ["H", 0.1667, 0.1667, 0.2658], ["H", 0.3333, 0.5, 0.2658], ["H", 0.5, 0.8333, 0.2658], ["H", 0.6667, 0.6667, 0.2658], ["H", 0.6667, 0.1667, 0.2658], ["H", 0.8333, 0.5, 0.2658], ["H", 0.0, 0.8333, 0.2658], ["H", 1.0, 0.3333, 0.2658], ["Zr", 0.1167, 0.2382, 0.8048], ["Zr", 0.8233, 0.5744, 0.8122], ["Sc", 0.3113, 0.3767, 0.864], ["O", 0.2762, 0.037, 0.8337], ["O", 0.9676, 0.9867, 0.9603], ["Sc", 0.1274, 0.5427, 0.8059], ["Zr", 0.936, 0.7792, 0.8747], ["O", 0.3241, 0.4581, 0.9061], ["Sc", 0.669, 0.6716, 0.6894], ["N", 0.7232, 0.9893, 0.8925], ["O", 0.1176, 0.5526, 0.7591], ["O", 0.133, 0.3869, 0.8416], ["O", 0.9894, 0.8354, 0.7678], ["O", 0.4519, 0.5146, 0.7605], ["Zr", 0.1482, 0.9215, 0.8002], ["O", 0.0076, 0.4846, 0.9619], ["O", 0.3291, 0.8407, 0.7099], ["N", 0.3305, 0.6664, 0.6605], ["O", 0.1572, 0.7501, 0.7892], ["O", 0.4845, 0.6627, 0.7095], ["O", 0.6374, 0.8244, 0.9601], ["Zr", 0.9897, 0.8365, 0.6837], ["O", 0.6454, 0.4289, 0.8308], ["O", 0.4575, 0.8276, 0.7628], ["O", 0.8238, 0.1551, 0.6591], ["O", 0.6985, 0.6674, 0.8031], ["O", 0.5039, 0.001, 0.6611], ["O", 0.8423, 0.1678, 0.8439], ["O", 0.625, 0.9954, 0.714], ["Zr", 0.1754, 0.6608, 0.6847], ["O", 0.6733, 0.1655, 0.7641], ["Zr", 0.1422, 0.1702, 0.6882], ["Zr", 0.7736, 0.1397, 0.7988], ["N", 0.831, 0.6688, 0.6625], ["Zr", 0.6992, 0.1685, 0.6867], ["N", 0.8434, 0.5168, 0.7713], ["Zr", 0.3699, 0.8867, 0.9341], ["Zr", 0.0208, 0.3463, 0.7387], ["O", 0.1677, 0.8481, 0.9576], ["Sc", 0.8371, 0.8651, 0.8132], ["O", 0.1554, 0.0034, 0.7081], ["Zr", 0.9205, 0.0565, 0.873], ["N", 0.9498, 0.9309, 0.9028], ["O", 0.3363, 0.1627, 0.6602], ["Sc", 0.6797, 0.3543, 0.7467], ["N", 0.9728, 0.7852, 0.8289], ["Sc", 0.7911, 0.9405, 0.9332], ["N", 0.4986, 0.5088, 0.9572], ["N", 0.8615, 0.6433, 0.9554], ["N", 0.013, 0.1688, 0.7214], ["Sc", 0.679, 0.5761, 0.9311], ["O", 0.6114, 0.1636, 0.8255], ["O", 0.1678, 0.8331, 0.6608], ["Sc", 0.447, 0.6483, 0.934], ["Sc", 0.5094, 0.8349, 0.6852], ["Sc", 0.3473, 0.6169, 0.7514], ["N", 0.1575, 0.8305, 0.8984], ["Zr", 0.5787, 0.7691, 0.8717], ["O", 0.1802, 0.5023, 0.7106], ["Zr", 0.9565, 0.3712, 0.8653], ["O", 0.9963, 0.2437, 0.8957], ["O", 0.0069, 0.6709, 0.7088], ["N", 0.4982, 0.1597, 0.7129], ["O", 0.0184, 0.003, 0.6586], ["N", 0.4123, 0.7673, 0.8984], ["Sc", 0.1138, 0.9939, 0.9338], ["Zr", 0.4022, 0.8268, 0.8069], ["Zr", 0.642, 0.3863, 0.8753], ["O", 0.2938, 0.1501, 0.9597], ["O", 0.9622, 0.3082, 0.7893], ["Zr", 0.6309, 0.0705, 0.8663], ["O", 0.2427, 0.7165, 0.838], ["Zr", 0.4648, 0.2151, 0.8129], ["O", 0.1828, 0.3545, 0.7648], ["O", 0.8403, 0.3387, 0.7157], ["N", 0.0497, 0.5151, 0.902], ["Zr", 0.4935, 0.0135, 0.7446], ["O", 0.475, 0.5674, 0.8531], ["N", 0.3438, 0.6175, 0.7987], ["O", 0.1799, 0.3365, 0.9585], ["O", 0.6534, 0.814, 0.6617], ["O", 0.4654, 0.0487, 0.8928], ["N", 0.5099, 0.4993, 0.6621], ["Zr", 0.0168, 0.6681, 0.7538], ["O", 0.3787, 0.0024, 0.7863], ["Zr", 0.3425, 0.4964, 0.6824], ["N", 0.3296, 0.325, 0.7086], ["Zr", 0.0286, 0.3411, 0.9352], ["O", 0.8665, 0.1788, 0.9561], ["Zr", 0.2188, 0.6906, 0.8803], ["O", 0.8511, 0.8333, 0.714], ["N", 0.6757, 0.3241, 0.662], ["Zr", 0.3369, 0.302, 0.754], ["O", 0.6377, 0.7121, 0.9104], ["O", 0.7878, 0.8346, 0.8562], ["N", 0.5712, 0.8977, 0.8354], ["O", 0.0089, 0.5235, 0.6595], ["O", 0.5513, 0.3797, 0.9141], ["Sc", 0.3337, 0.0038, 0.6858], ["Zr", 0.3539, 0.3245, 0.9333], ["O", 0.9516, 0.5021, 0.8344], ["Zr", 0.5089, 0.3276, 0.6851], ["N", 0.2291, 0.1626, 0.9016], ["Zr", 0.4781, 0.5401, 0.8056], ["N", 0.5062, 0.299, 0.7722], ["O", 0.6718, 0.4789, 0.7112], ["O", 0.1786, 0.3282, 0.6588], ["O", 0.5053, 0.0246, 0.9601], ["N", 0.321, 0.709, 0.9568], ["O", 0.7953, 0.5859, 0.8885], ["N", 0.848, 0.0131, 0.7814], ["N", 0.3278, 0.3285, 0.8146], ["O", 0.1577, 0.1033, 0.7751], ["Sc", 0.8373, 0.4991, 0.6831], ["O", 0.0228, 0.0661, 0.8329], ["Zr", 0.3024, 0.0623, 0.8775], ["Zr", 0.0306, 0.6489, 0.9374], ["Zr", 0.9546, 0.9896, 0.7466], ["O", 0.4393, 0.2655, 0.8612], ["O", 0.7499, 0.2899, 0.8806]]}, "definitions": "The barrier for holes is the channel's valence edge less the insulator's, and that for electrons is the insulator's conduction edge less the channel's. By our own rule, the glass's valence edge passes over one filled level for every 20 anions, which in oxides usually puts it 0.2 to 0.7 eV under the highest, and with nitrogen can put it further. Its conduction edge passes over up to as many empty levels that are spread over fewer than ten atoms.", "notes_on_the_results": {"known_limit": "Against 12 measured cases on GaN and SiC, ten of this method's conduction edges were within about 0.8 eV, as often high as low. MgO's was about 3 eV too low, and that of an oxide of Al and Ti 1.5 eV too high. So a change in the barrier for electrons between insulators was no better than predicting none. "}, "run_times": ["r²SCAN and HSE06 on the channel's crystal (4 atoms): 11 s on 16 vCPUs (Intel Xeon).", "melt, quench and vibrations of the glass with PET-MAD, 6 runs (104 atoms): 1,438 to 1,556 s each on 4 vCPUs (AMD EPYC).", "r²SCAN relaxation of the glass in the DFT code, 6 runs (104 atoms): 113 to 595 s each on 16 vCPUs (AMD EPYC, Intel Xeon).", "levels of the glass in the DFT code, once with HSE06 and twice with dielectric-dependent PBE0, 6 runs (104 atoms): 227 to 418 s each on 16 vCPUs (AMD EPYC, Intel Xeon).", "melt and quench of the insulator on the channel with PET-MAD, 10 runs (288 atoms): 774 to 1,894 s each on 16 vCPUs (AMD EPYC).", "r²SCAN relaxation of the stack in the DFT code, 10 runs (378 atoms): 366 to 869 s each on 16 vCPUs (AMD EPYC, Intel Xeon)."]}